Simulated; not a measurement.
{"formula": "C22H28CoN2O10", "space_group": "P-1", "property": "refractive index and optical absorption", "method": {"name": "r²SCAN+rVV10 by independent particles, moved to HSE06's gap, without excitons, local fields, phonons or spin–orbit coupling", "program": "dft", "known_error": "We have no test on magnets, and in our tests on 54 other crystals with direct gaps over 1.2 eV, it missed the refractive index measured below the gap by 3% on average."}, "notes": ["The onsets share the error of HSE06's gap. In our tests on 44 magnetic insulators of 3d metals, HSE06 missed the measured gap, mostly an edge of absorption, by 0.7 eV on average, and was usually too wide.", "Coordinates of k are in the reciprocal axes of the conventional cell.", "The remaining notes are on the crystal's structure and ground state.", "Without a U, the gap in r²SCAN+rVV10 of a compound with moments on an open d shell can be several times too narrow.", "r²SCAN+rVV10 can choose the wrong magnetic order, or give one to a crystal that really has none."], "caution": "Some of these results are doubtful; see the notes after them.", "structure": {"cell": {"a": 6.943, "b": 8.822, "c": 10.619, "alpha": 75.82, "beta": 73.65, "gamma": 68.79}, "sites": [["N", "2i", 0.1025, 0.2202, 0.9336], ["H", "2i", 0.022, 0.9173, 0.3833], ["H", "2i", 0.1295, 0.2622, 0.4268], ["H", "2i", 0.1253, 0.7272, 0.7013], ["H", "2i", 0.1714, 0.7335, 0.2104], ["H", "2i", 0.196, -0.0178, 0.54], ["H", "2i", 0.1892, 0.9422, 0.7608], ["H", "2i", 0.2771, 0.4914, 0.3809], ["H", "2i", 0.3376, 0.5785, 0.8697], ["H", "2i", 0.3443, 0.9464, 0.3196], ["H", "2i", 0.3664, 0.9013, 0.8401], ["H", "2i", 0.3896, 0.2532, 0.5836], ["H", "2i", 0.4447, 0.3248, 0.0386], ["H", "2i", 0.4146, 0.6531, 0.5121], ["H", "2i", 0.5101, 0.3393, 0.6633], ["Co", "1a", 0, 0, 0], ["C", "2i", 0.0431, 0.3555, 0.8407], ["C", "2i", 0.0623, 0.6262, 0.718], ["C", "2i", 0.0805, 0.3673, 0.3515], ["C", "2i", 0.1061, 0.6336, 0.2309], ["C", "2i", 0.1279, 0.4883, 0.8149], ["C", "2i", 0.1646, 0.498, 0.3251], ["C", "2i", 0.2415, 0.2149, 0.9998], ["C", "2i", 0.2755, 0.4768, 0.8875], ["C", "2i", 0.293, 0.066, 0.1038], ["C", "2i", 0.3332, 0.3395, 0.9796], ["C", "2i", 0.4628, 0.727, 0.4178], ["O", "2i", 0.1287, 0.0413, 0.6164], ["O", "2i", 0.2139, 0.955, 0.1118], ["O", "2i", 0.2304, 0.8856, 0.8471], ["O", "2i", 0.2969, 0.8794, 0.4054], ["O", "2i", 0.4076, 0.059, 0.1793]], "relaxed_in": "r²SCAN+rVV10", "starting_structure": "a measured one from the Crystallography Open Database"}, "values": {"refractive_index_at_long_wavelengths": 1.71, "electronic_permittivity": 2.91, "refractive_index_at_589_nm": 1.75, "refractive_index_at_589_nm_by_polarisation": {"at 52° from c": 1.47, "at 23° from b": 1.81, "at 39° from c": 1.94}, "birefringence_at_long_wavelengths": 0.415, "birefringence_at_589_nm": 0.465, "abbe_number": 20, "onset_of_direct_absorption_at_1_per_μm_eV": 3.22, "onset_above_band_gap_eV": 0.04, "onset_of_direct_absorption_at_10_per_μm_eV": 4.7, "direct_absorption_at_589_nm_per_μm": 0, "efficiency_of_an_ideal_solar_cell_0.5_μm_thick_by_direct_absorption_percent": 1.7}, "ground_state": {"method": "r²SCAN+rVV10", "program": "dft", "energy_above_hull_meV_per_atom": 142, "magnetic_order": "ferromagnetic", "kind_of_order_is_decided_in_this_method": false}, "notes_on_the_results": {"notes": ["Every transition is moved up by 1.76 eV, which makes the least direct gap 3.22 eV, as in HSE06. The band gap in HSE06 is 3.18 eV, and without a phonon or the flip of a spin nothing is absorbed between the two.", "The transition across r²SCAN+rVV10's least direct gap, at the zone-boundary point k = (0, 0.5, 0), is weak: its Kane energy 2|p|²/m is 0.12 eV, as a mean over polarisations. The first transition at that point whose mean Kane energy is 1 eV or more lies 2.11 eV higher.", "Some polarisation reaches 1 per μm at 3.22 eV, and each has done so by 4.32 eV. But they don't all reach it at once until 5.39 eV.", "Up to 10 eV, the mean ε₂, smoothed by 0.1 eV, has 5 peaks, of which the lowest in energy and the most prominent are 1.3 at 4.8 eV, 4.5 at 5.6 eV, 3.7 at 6.0 eV and 1.5 at 9.0 eV.", "Sunlight (AM1.5G) offers 1.1 mA/cm² above the band gap of 3.18 eV, of which a film 500 nm thick on a mirror, with no reflection at its front, absorbs 0.7. With only the radiative loss of a perfect absorber with that gap, a film's efficiency would be 1.7%. That is as uncertain as the absorption near the edge.", "The shift exceeds the gap that it corrects, so the strength of the absorption near the edge is uncertain. Where that absorption is strong, the index is uncertain too, even at long wavelengths. In a magnet one shift for all transitions is crude, and those within an ion's own shell, which colour many such crystals, are missing.", "The remaining notes are on the crystal's structure and ground state.", "Its volume ends 8% smaller than in the measured structure from which it began. The calculation leaves out thermal and zero-point expansion.", "The magnetic order is undecided, since the lowest states are too close to rank with confidence."]}, "run_times": {"this_property": ["HSE06 single point with band energies (63 atoms, 12 k-points, bands at 6 k-points, spin-polarised): 3.0 min on 16 vCPUs (Intel Xeon).", "r²SCAN+rVV10 single point with independent-particle optics (63 atoms, 72 k-points, 253 bands, k·p interpolation between the k-points, spin-polarised): 99 s on 16 vCPUs (AMD EPYC).", "r²SCAN+rVV10 single point with independent-particle optics (63 atoms, 72 k-points, 1 k-point for the optics, 80 empty bands, spin-polarised): 5.5 min on 16 vCPUs (Intel Xeon).", "Together these used 2.7 vCPU-hours."]}}